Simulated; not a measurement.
{"formula": "LaV2Al20", "space_group": "Fd-3m", "property": "surface energy and work function", "of": {"face": "(1 0 0)", "terminations": ["half a plane of Al, with Al at 0.66 Å beneath it as cut", "half a plane of Al, with 2 Al at 0.27 Å beneath it as cut"]}, "method": {"name": "r²SCAN on a slab", "program": "dft", "known_error": "In our r²SCAN tests, work functions were 0.2 eV too low on average and up to 0.7 (37 faces of 16 crystals), and five elements' mean surface energies within 21% of measurement; compounds' are untested."}, "notes": ["The surface stress is rough: in our test on one face of a metal, it went from 0.8 to 1.9 N/m with the mesh and the thickness.", "The cut leaves half of one plane on each side, and a face that ends in a whole plane can have very different values.", "The slab's two sides differ, so its energy and stress are their means, and any pair of numbers is in the order of the terminations.", "The slab is bare and stoichiometric. A learned potential (PET-OMat) chose its cut and starting positions, from which r²SCAN relaxed it, with its middle held. A reconstruction may have been missed, and no other thickness was tried."], "caution": "Some of these results are doubtful; see the notes after them.", "structure": {"origin_choice": 2, "cell": {"a": 14.488}, "sites": [["La", "8a", 0.125, 0.125, 0.125], ["V", "16d", 0.5, 0.5, 0.5], ["Al", "16c", 0, 0, 0], ["Al", "48f", 0.4874, 0.125, 0.125], ["Al", "96g", 0.0584, 0.0584, 0.3268]], "relaxed_in": "r²SCAN", "starting_structure": "a measured one from the Crystallography Open Database", "slab": {"atoms": 92, "thickness_A": 14.5, "surface_cell": {"a": 10.24, "b": 10.24, "gamma": 90.0}}}, "values": {"mean_surface_energy_J_per_m2": 1.25, "work_function_eV": [4.33, 4.09], "mean_tensile_surface_stress_averaged_over_directions_N_per_m": 1.1, "outer_atoms_move_out_from_slab_middle_A": [{"Al": -0.07}, {"Al": -1.08}]}, "ground_state": {"method": "r²SCAN", "program": "dft", "energy_above_hull_meV_per_atom": 0, "magnetic_order": "none"}, "notes_on_the_results": {"notes": ["Relaxing forms new Al–Al bonds of 2.70 Å in place of severed ones.", "It moves Al atoms by up to 1.8 Å, so the values are of a face that has rearranged, and may no longer end as it was cut.", "The cut breaks 38.1 Al–Al (2.70 to 3.11 Å), 7.6 La–Al (3.14 to 3.23 Å) and 7.6 V–Al (2.57 to 2.78 Å) bonds per nm², for the two new faces together.", "Another cut of this face gives 1.2 J/m², as the mean of its two sides."]}, "run_times": {"this_property": ["The learned potential PET-OMat, first guess at the structure, which DFT may not use (46 atoms): 13 s on 4 vCPUs (AMD EPYC).", "The learned potential PET-OMat, screening and relaxations of candidate slabs, 4 runs: from 66 s (at most 112 atoms, 1 face) to 4.2 min (at most 200 atoms, 4 faces) on 16 vCPUs (AMD EPYC), summing to 8.8 min.", "r²SCAN relaxation in a fixed cell, 6 runs (92 atoms, cell with vacuum): from 47 s (16 k-points, 5 steps) to 3.1 min (16 k-points, 9 steps) on 16 vCPUs (AMD EPYC), summing to 8.6 min.", "r²SCAN single point, 9 runs: from 46 s (92 atoms, 36 k-points, cell with vacuum) to 1.8 min (46 atoms, 312 k-points) on 16 vCPUs (AMD EPYC), summing to 11 min.", "Together these used 7.6 vCPU-hours.", "These runs were for 6 cuts of its faces together."]}}